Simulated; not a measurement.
{"formula": "Y5Sc4Ga4", "space_group": "I4/m", "property": "a calculation that gave no result", "of": {"calculation": "magnetocrystalline anisotropy", "settings": {"functional": "r2SCAN", "self-consistent": false}}, "method": {"name": "magnetocrystalline anisotropy, for the crystal as relaxed in r²SCAN", "program": "dft"}, "caution": "The crystal's structure or ground state is in some doubt; see the notes after the results.", "structure": {"cell": {"a": 11.898, "c": 4.518}, "sites": [["Y", "2a", 0, 0, 0], ["Y", "8h", 0.3041, 0.3793, 0], ["Sc", "8h", 0.1035, 0.5852, 0], ["Ga", "8h", 0.0716, 0.248, 0]], "relaxed_in": "r²SCAN", "starting_structure": "a calculated one from the Alexandria database"}, "ground_state": {"method": "r²SCAN", "program": "dft", "energy_above_hull_meV_per_atom": 49, "magnetic_order": "ferrimagnetic", "kind_of_order_is_decided_in_this_method": false}, "notes_on_the_results": {"notes": ["The anisotropy is not settled, since the spins' response to spin–orbit coupling could not be solved.", "The remaining notes are on the crystal's structure and ground state.", "The magnetic order is undecided, since the lowest states are too close to rank with confidence. DFT often gives a metal weak moments that the real one lacks, so this one's may not be real."]}, "run_times": {"this_calculation": ["r²SCAN single point with force-theorem magnetic anisotropy, stopped by an error (13 atoms, 192 k-points, spin-polarised): 64 s on 16 vCPUs (AMD EPYC)."]}}